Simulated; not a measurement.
{"formula": "Hf2TiRh", "space_group": "P4/mmm", "property": "electric field gradients and quadrupole couplings", "method": {"name": "r²SCAN", "program": "dft", "known_error": "In our tests on 74 crystals, none a known magnet or with a U, 83 quadrupole couplings lay typically 10% from the measured ones, but small ones can be far off, and in four salts with nearly degenerate d orbitals Fe's Mössbauer splittings were mostly 1.6 to 3 times too large."}, "notes": ["The gradients are for atoms at rest. Vzz is the tensor's principal value of largest size. A coupling is the size of eQVzz/h, for the isotope's tabulated quadrupole moment Q (Stone, IAEA, INDC(NDS)-0833, 2021).", "Spin–orbit coupling is left out, which can move the gradients at and beside Hf. In our tests it moved some heavy elements' by next to nothing, and Bi's in Bi₂Se₃ by over half.", "The gradients are those of the magnetic state, whose order, uneven filling of the orbitals or slight distortion can give a site a gradient or an asymmetry that the structure's symmetry forbids. Where it makes a site's atoms differ, the largest is given. An NQR line leaves out the hyperfine field of that order, which would split it.", "The remaining notes are on the crystal's structure and ground state.", "r²SCAN can give a metal moments that are too large, or that the real one lacks, and can choose the wrong order."], "caution": "Some of these results are doubtful; see the notes after them.", "structure": {"cell": {"a": 4.683, "c": 3.337}, "sites": [["Hf", "2e", 0, 0.5, 0.5], ["Ti", "1a", 0, 0, 0], ["Rh", "1c", 0.5, 0.5, 0]], "relaxed_in": "r²SCAN", "starting_structure": "a calculated one from the Alexandria database"}, "values": {"sites": {"Hf": {"Vzz_1e21_V_per_m2": -9.8, "asymmetry": 0.99, "isotope": "177Hf", "quadrupole_coupling_size_MHz": 798, "highest_NQR_line_MHz": 153}, "Ti": {"Vzz_1e21_V_per_m2": -3.41, "asymmetry": 0.0, "Vzz_axis": "along c", "isotope": "49Ti", "quadrupole_coupling_size_MHz": 20.4, "highest_NQR_line_MHz": 4.37}, "Rh": {"Vzz_1e21_V_per_m2": 9.33, "asymmetry": 0.0}}}, "ground_state": {"method": "r²SCAN", "program": "dft", "energy_above_hull_meV_per_atom": 45, "magnetic_order": "antiferromagnetic"}, "notes_on_the_results": {"notes": ["At Hf and Rh, a coarser mesh of k-points may change the gradient by up to a quarter, or by 0.04 × 10²¹ V/m² where it is small.", "Where the asymmetry is near 1, Vzz's sign and axis say little."]}, "run_times": {"this_property": ["r²SCAN single point with electric field gradients, 2 runs (8 atoms, spin-polarised): 40 s (1,280 k-points) and 70 s (2,592 k-points) on 16 vCPUs (Intel Xeon)."]}}